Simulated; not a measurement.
{"property": "core-level binding energies and their shifts (XPS)", "surface": "β-Si₃N₄(0001) with 6.0 NH₂ and 6.0 NH per nm²", "species": "What this step leaves on the surface.", "step": "Hydrogen abstraction by a radical, on β-Si₃N₄(0001) with 6.0 NH₂ and 6.0 NH per nm²: first SiH₃(NiPr₂) binds at N–H and loses NiPr₂ as HNiPr₂; and in this step the radical H takes a hydrogen from the grafted group's central atom", "equation": "N–SiH₃* + H → N–SiH₂* + H₂", "notation": "A star marks what is bound to the surface. The atoms before a grafted atom count the surface's hydrogens that its ligands have taken, and it may be bonded to more. NiPr₂ is diisopropylamido.", "molecules": ["SiH₃(NiPr₂), (diisopropylamino)silane (DIPAS)", "H, hydrogen atom", "H₂, hydrogen"], "structure_from": "r²SCAN+rVV10 in our DFT code relaxed it, after a search with a learned potential. In that functional the step's energy is -0.75 eV, where a negative one is downhill. That doesn't show that the step occurs, and the product may have lower forms.", "series": ["Core levels after a step on several surfaces: first SiH₃(NiPr₂) binds at X–H and loses NiPr₂ as HNiPr₂; and in this step the radical H takes a hydrogen from the grafted group's central atom, changing the surface", "Core levels after a step on β-Si₃N₄(0001) with 6.0 NH₂ and 6.0 NH per nm²: first SiH₃(NiPr₂) binds at N–H and loses NiPr₂ as HNiPr₂; and in this step the radical R takes a hydrogen from the grafted group's central atom, changing the radical R"], "slab": "The slab was cut from the bulk crystal, with five atomic planes. Its lowest layers are held at the bulk's places, and their cut bonds are capped with H. Its top was annealed with the learned potential PET-MAD-S 1.6, and r²SCAN+rVV10 then chose among several forms. Here its cell has 46 Si, 69 N and 46 H in all, on 1.50 nm², which makes 0.67 of the added species per nm². The crystal's own narrow channels run straight through the slab, to its held back.", "definition": "A binding energy is the energy that takes one electron out of that atom's core shell, with the other electrons relaxed and the nuclei held, as in the main line of an X-ray photoelectron spectrum (XPS). It counts from the clean face's vacuum level, with the substrate's own lines held where they are on the clean face, as spectra are aligned in practice. A measured spectrum counts from the sample's Fermi level, and so lies several eV lower, so it's the distances between the lines here, the substrate's included, that compare with one. A shift is this line less the other, so that a positive one is a higher binding energy. Its initial-state part is the change in the depth of the shell's Kohn–Sham level without a hole, and its final-state part is the rest, which is negative where the hole is better screened. Satellites, multiplets and vibrations are left out.", "method": "Plane-wave PAW DFT in VASP 6.6.1, in r²SCAN, HSE06 and PBEsol, all on that one structure, with a cutoff of 450 eV, real-space projectors, Gaussian smearing of 0.05 eV, the Γ point, and the Coulomb kernel cut off across the vacuum. The PAW files are Si_GW, N_GW and H. Each energy is the difference of two self-consistent total energies, with and without the hole (ΔSCF). The hole is spherical and has no spin, and the rest of the core is frozen. The runs are spin-polarised, with the total moment held at 1 μB. The electron leaves the slab. Our own classical correction turns the thin slab, with a hole in every cell, into a thick solid with one hole. It treats the hole as a charge in a layered dielectric (after Komsa and Pasquarello, Phys. Rev. Lett. 110, 095505, 2013), whose permittivity is the slab's own answer to a field in r²SCAN. With a hole the bands' fillings are held, with few or no empty bands, so VASP's warnings of too few bands and of their order are expected. The energy is minimised until a step gains under 3 meV, or for at most 21 steps (twice, if those still gain over 30), in PBEsol from the ground state's orbitals, and then in each other functional from the last one's. That aims at the state which grows out of the ground state, though where the hole pulls an empty level down, electrons can drift into it. Charges are Bader's, from critic2, and count the hole's own. They're only a rough guide to a shift, since a hole makes its atom's basin swell, and the border between two atoms of one element moves easily. So a species' gain of Bader electrons overstates what the hole draws from the slab, most of all where its atom is bonded to the surface. A bond here is a distance within about 0.4 Å of the sum of two covalent radii. For H that is 0.3 Å, so a line's fragment may be named without an H that bridges to the surface.", "scale": "The calculation gives only differences, so each functional is made to match one measured line of each element, which no shift depends on: Si 2p3/2 at 107.1 eV in SiH4 gas (our estimate from the 107.3 eV that Ozaki et al., 2016 give for Si 2p, which we take for the doublet's centre); N 1s at 405.52 eV in NH3 gas (as given by Jana and Herbert, 2023).", "known_errors": "Our lab check was on OH, water and small molecules on oxides, half of them on TiO₂. r²SCAN missed 14 measured shifts between two lines of one element in one sample by 0.30 eV on average, or 11% of their mean size (HSE06 by 0.31 eV and PBEsol by 0.29 eV), and by 1.1 at most, and had the right sign in 14 of the 14 of 0.2 eV or more. It missed 4 distances between lines of unlike elements by 0.34 eV on average, or 0.16% (HSE06 by 0.26 eV and PBEsol by 0.53 eV), and by 0.5 at most. That met our own marks. It had no case like this one, with such a species on this sort of substrate, so these values' errors may be larger. On the molecules by which we chose the PAW files, r²SCAN's shifts differed on average from those of all-electron PySCF, whose whole core relaxes, by 0.18 eV for Si (7%; 6 molecules; 0.11 eV in the final-state part alone) and 0.04 eV for N (1%; 8 molecules; 0.02 eV in the final-state part alone). In tests on a few insulators and semiconductors, a line moved by 0.03 eV on average and 0.16 at most with the holes twice as far apart, at the same coverage (21 holes, in PBEsol); by 0.03 eV on average and 0.10 at most with a thicker slab (9 holes, in PBEsol); by 0.01 eV on average and 0.08 at most with a finer k-mesh (15 holes, in PBEsol); by 0.03 eV on average and 0.13 at most with a cutoff of 600 eV and exact projectors (9 holes, in r²SCAN). Between our thin slabs of one compound, the distance of the substrate's own lines from each other varies by up to about 0.4 eV (0.7 in SrTiO₃). No shift of a surface species from a free molecule was checked against measurements, and such a one also has the error of the face's vacuum level. The lines are for this coverage, and include the field of the species in the other cells. In three PBEsol tests outside metals, a quarter of the coverage moved a line by 0.14 to 0.37 eV, or 14 to 27% of the species' change to the vacuum level. A line also depends on its structure: bonds 0.02 Å shorter moved one molecule's Hf 4f by 0.22 eV.", "substrate": {"about": "Its own lines are of a hole on one atom near the clean slab's middle, which is only 4 Å under its outermost atoms, moved by their initial-state shifts to the mean of that element's atoms there.", "binding_energy_eV": {"Si 2p3/2": {"r²SCAN": 104.67, "HSE06": 104.68, "PBEsol": 104.55}, "N 1s": {"r²SCAN": 400.42, "HSE06": 400.44, "PBEsol": 400.55}}, "standard_deviation_of_those_atoms'_levels_in_r²SCAN_eV": {"Si": 0.05, "N": 0.1}, "electronic_permittivity_in_the_slab's_middle_in_r²SCAN": 4.0, "change_of_the_vacuum_level_from_the_clean_face's_in_r²SCAN_eV": 0.36}, "lines": [{"line": "Si 2p3/2", "atom": "Si1", "which_is": "Si in SiH2, bonded to 2 H, and to N of the surface", "atoms_like_it_with_itself": 1, "bond_lengths_ang": {"H": [1.49, 1.5], "surface N": [1.71]}, "height_over_the_clean_face's_outermost_heavy_atom_ang": 1.5, "doubt": "Its energy was slow to settle, probably as electrons drifted into a level that the hole pulls down. So every functional's value may include some or all of that transfer, and a measured line may be split, or lie higher. ", "binding_energy_eV": {"r²SCAN": 104.73, "HSE06": 104.88, "PBEsol": 104.63}, "shifts": [{"from": "the substrate's own line", "eV": {"r²SCAN": 0.06, "HSE06": 0.2, "PBEsol": 0.08}, "initial-state_part_in_r²SCAN_eV": -0.04, "final-state_part_in_r²SCAN_eV": 0.1}, {"from": "free SiH3(NiPr2)'s Si bonded to 3 H and N", "eV": {"r²SCAN": -1.68, "HSE06": -1.56, "PBEsol": -1.76}, "initial-state_part_in_r²SCAN_eV": -0.27, "final-state_part_in_r²SCAN_eV": -1.41}], "in_r²SCAN": {"bader_charge_without_and_with_the_hole_e": [2.03, 1.55], "species'_gain_of_bader_electrons_with_the_hole": 0.64, "moment_without_and_with_the_hole_muB": [0.25, 0.19], "correction_for_the_hole's_images_already_included_eV": 2.17}}, {"line": "N 1s", "atom": "N2", "which_is": "surface N bonded to H and Si, and to Si of the species", "atoms_like_it_with_itself": 1, "bond_lengths_ang": {"H": [1.02], "Si": [1.73], "species Si": [1.71]}, "hydrogen_bonds": ["donated to N, 2.01 Å from the H"], "height_over_the_clean_face's_outermost_heavy_atom_ang": 0.0, "binding_energy_eV": {"r²SCAN": 401.55, "HSE06": 401.56, "PBEsol": 401.65}, "shifts": [{"from": "the substrate's own line", "eV": {"r²SCAN": 1.13, "HSE06": 1.12, "PBEsol": 1.1}, "initial-state_part_in_r²SCAN_eV": 0.81, "final-state_part_in_r²SCAN_eV": 0.32}], "in_r²SCAN": {"bader_charge_without_and_with_the_hole_e": [-2.0, -1.61], "correction_for_the_hole's_images_already_included_eV": 2.13}}], "agreement_of_the_functionals": {"shifts_whose_sign_they_agree_on": 2, "shifts_whose_sign_they_disagree_on": 0, "other_shifts_within_0.1_eV_of_zero_in_one_or_more": 1, "their_mean_span": "0.13 eV, or 13% of the shifts' mean size"}, "clean_face's_top_atoms'_binding_energies_in_r²SCAN_eV": ["N bonded to 2 H and Si, 0.0 Å deep: 402.16", "Si bonded to 4 N, 1.4 Å deep: 104.83", "N bonded to H and 2 Si, 1.5 Å deep: 400.95", "N bonded to 3 Si, 1.2 Å deep: 400.59", "Si bonded to 4 N, 2.9 Å deep: 104.71", "N bonded to 3 Si, 2.9 Å deep: 400.64"], "structure": {"about": "In Å, with z along the outward normal. The atoms with lines are numbered, and the rest of the species and the slab's nearest atoms follow.", "cell_ang": [[13.158, 0.0, 0.0], [-6.579, 11.395, 0.0], [0.0, 0.0, 22.0]], "atoms": ["Si1 0.00 0.00 0.00", "N2 -0.54 -0.56 -1.52", "H -0.30 -1.03 1.04", "H -0.66 1.29 0.38", "H -0.65 -1.57 -1.64", "Si -0.97 0.31 -2.95", "H -1.88 2.87 -0.69", "H 1.79 -0.08 -2.30", "H 1.41 2.69 -0.68", "N -0.30 1.89 -2.78", "N -2.66 0.52 -3.04", "N -0.30 -2.99 -3.02", "H 0.49 -3.10 -2.38", "N -0.54 -0.54 -4.41", "H -3.00 1.18 -2.34", "N -2.35 3.17 -1.53", "H -3.75 -0.59 -1.39", "N 2.08 0.55 -3.04", "Si 0.18 -2.11 -4.41"]}, "run_times": ["the ground state of a slab in VASP, in PBEsol and then r²SCAN and then HSE06, with its answer to a field (161 atoms): 2,425 s on 16 vCPUs (Intel Xeon).", "a core hole of a slab in VASP, in PBEsol and then r²SCAN and then HSE06, 2 runs (161 atoms): 1,317 to 1,561 s each on 16 vCPUs (AMD EPYC, Intel Xeon)."]}